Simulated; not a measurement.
{"formula": "Sc2MgO", "space_group": "R-3m", "property": "surface energy and work function", "of": {"face": "(1 0 -1 1)", "termination": "half a plane of Mg, with Sc at 0.61 Å beneath it as cut"}, "method": {"name": "r²SCAN on a slab", "program": "dft", "known_error": "In our r²SCAN tests, work functions were 0.2 eV too low on average and up to 0.7 (37 faces of 16 crystals), and five elements' mean surface energies within 21% of measurement; compounds' are untested."}, "notes": ["The surface stress is rough: in our test on one face of a metal, it went from 0.8 to 1.9 N/m with the mesh and the thickness.", "The cut leaves half of one plane on each side, and a face that ends in a whole plane can have very different values.", "The cut breaks 24.1 Sc–Sc (3.05 to 3.23 Å), 12.1 Sc–Mg (3.21 Å), 8.0 Mg–Mg (3.23 Å) and 8.0 Sc–O (2.22 Å) bonds per nm², for the two new faces together.", "The slab is bare and stoichiometric. A learned potential (PET-OMat) chose its cut and starting positions, from which r²SCAN relaxed it. A reconstruction may have been missed, and no other thickness was tried."], "structure": {"cell": {"a": 3.229, "c": 22.915}, "sites": [["Sc", "6c", 0, 0, 0.2194], ["Mg", "3a", 0, 0, 0], ["O", "3b", 0, 0, 0.5]], "relaxed_in": "r²SCAN", "starting_structure": "a calculated one from the Alexandria database", "slab": {"atoms": 48, "thickness_A": 16.7, "surface_cell": {"a": 3.23, "b": 15.39, "gamma": 90.0}}}, "values": {"surface_energy_J_per_m2": 1.27, "work_function_eV": 3.37, "tensile_surface_stress_averaged_over_directions_N_per_m": 1.2, "outer_atoms_move_out_from_slab_middle_A": {"Mg": -0.07}}, "ground_state": {"method": "r²SCAN", "program": "dft", "energy_above_hull_meV_per_atom": 60, "magnetic_order": "none"}, "notes_on_the_results": {"notes": ["Another cut of this face gives 1.28 J/m², as the mean of its two sides."]}, "run_times": {"this_property": ["The learned potential PET-OMat, first guess at the structure, which DFT may not use (4 atoms): 9 s on 4 vCPUs (AMD EPYC).", "The learned potential PET-OMat, screening and relaxations of candidate slabs, 3 runs (at most 112 atoms): from 20 s (1 face) to 2.1 min (13 faces) on 16 vCPUs (AMD EPYC), summing to 3.1 min.", "r²SCAN relaxation in a fixed cell, 2 runs (cell with vacuum, 5 steps): 9 s (8 atoms, 144 k-points) and 59 s (24 atoms, 60 k-points) on 4 vCPUs (AMD EPYC 9R45).", "r²SCAN relaxation in a fixed cell, 2 runs (cell with vacuum, 5 steps): 39 s (24 atoms, 60 k-points) and 87 s (48 atoms, 36 k-points) on 16 vCPUs (AMD EPYC).", "r²SCAN single point, 4 runs: from 11 s (8 atoms, 289 k-points, cell with vacuum) to 2.8 min (48 atoms, 68 k-points, cell with vacuum) on 4 vCPUs, summing to 6.0 min.", "r²SCAN single point, 2 runs: 26 s (8 atoms, 1,632 k-points) and 64 s (24 atoms, 119 k-points, cell with vacuum) on 16 vCPUs.", "r²SCAN single point, 2 runs (4 atoms): 13 s (2,601 k-points) and 58 s (3,094 k-points) on 4 vCPUs.", "Together these used 2.3 vCPU-hours.", "These runs were for 4 cuts of its faces together."]}}